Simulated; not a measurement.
{"formula": "Rb2SrPaS4", "space_group": "P2/m", "property": "Bader charges", "method": {"name": "r²SCAN+rVV10, with Bader's analysis of the density", "program": "our DFT code", "known_error": "In our tests on over 100 crystals, our DFT code's and VASP's mean charges of an element differed by 0.01 e in the median, and by about 0.3 e at most, in perchlorates, where our DFT code's match a calculation with all the electrons."}, "notes": ["A Bader charge is not an oxidation state: in a salt it's usually smaller, and in an alloy it also counts how the atoms share the space.", "Our own script averages the atoms' charges, and gives any maximum of the density on a bond between two like atoms of a non-metal or metalloid to those atoms.", "The values leave out spin–orbit coupling.", "The remaining notes are on the crystal's structure and ground state.", "Few compounds of Pa have been made, so a missing competing phase is likelier than usual.", "A partly filled 5f shell has several states in r²SCAN, and a calculation can end in one that is up to 0.1 eV per atom above the lowest, with another gap and another ranking of the magnetic orders.", "r²SCAN puts the filled 5f levels of protactinium too high and the empty ones too low, so the real gap may be much wider than r²SCAN's.", "With spin–orbit coupling a gap in r²SCAN+rVV10 is usually too narrow, so it needn't be nearer the real one than the gap without.", "r²SCAN+rVV10 can choose the wrong magnetic order, or give one to a crystal that really has none."], "caution": "The crystal's structure or ground state is in some doubt; see the notes after the results.", "structure": {"cell": {"a": 7.355, "b": 4.233, "c": 7.968, "beta": 107.75}, "sites": [["Rb", "1a", 0, 0, 0], ["Rb", "1e", 0.5, 0.5, 0], ["Sr", "1f", 0, 0.5, 0.5], ["Pa", "1g", 0.5, 0, 0.5], ["S", "2m", 0.2592, 0, 0.6995], ["S", "2n", 0.2864, 0.5, 0.3032]], "relaxed_in": "r²SCAN+rVV10", "starting_structure": "a calculated one from the Alexandria database"}, "values": {"mean_charges_e": {"Rb": 0.8, "Sr": 1.52, "Pa": 2.25, "S": -1.34}, "mean_basin_volumes_Å3": {"Rb": 28.4, "Sr": 18.8, "Pa": 20.9, "S": 34.9}}, "ground_state": {"method": "r²SCAN+rVV10", "program": "our DFT code", "energy_above_hull_meV_per_atom": 0, "magnetic_order": "ferromagnetic", "kind_of_order_is_decided_in_this_method": false}, "notes_on_the_results": {"notes": ["The remaining notes are on the crystal's structure and ground state.", "The ground state's moments on protactinium are the spins alone, without the orbital moments that spin–orbit coupling brings. The real moments on protactinium, and their order, may be quite different, or they may vanish.", "The magnetic order is undecided, since the lowest states are too close to rank with confidence.", "The magnetic order is in doubt, since the runs that ranked the orders may have filled the orbitals differently."]}, "run_times": {"this_property": ["Our DFT code, r²SCAN+rVV10 single point with Bader charges (8 atoms, 384 k-points, spin-polarised): 76 s on 16 vCPUs (Intel Xeon)."]}}